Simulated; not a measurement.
{"formula": "C11H14BrNO3", "space_group": "P2_1", "property": "effective masses", "method": {"name": "r²SCAN+rVV10 without spin–orbit coupling or phonons, as the bare bands' conductivity masses, averaged over each edge's carriers at 300 K", "program": "The DFT code and BoltzTraP2 26.3.1"}, "notes": ["A carrier's mass is the harmonic mean over directions.", "The distance to the next band is the least at one k-point, among the states within 0.1 eV of the edge.", "A density-of-states mass gives the effective density of states at 300 K, and can lie under the conductivity mass where a band isn't parabolic.", "Values are capped at 50 mₑ. A heavier mass is only rough, and the interpolation's noise can make it far too light.", "Coordinates of k are in the reciprocal axes of the conventional cell.", "The remaining notes are on the crystal's structure and ground state.", "In a crystal of molecules, the gap in r²SCAN+rVV10 was typically 35 to 45% narrower than by G₀W₀ in our tests."], "caution": "Some of these results are doubtful; see the notes after them.", "values": {"electron_mass_mₑ": 14, "electron_masses_by_direction_mₑ": {"along b": 5.4, "at 3° from [101]": "over 50", "at 6° from [10−1]": "over 50"}, "electron_density_of_states_mass_mₑ": 15, "effective_density_of_conduction_states_at_300_K_per_cm3": 1.5e+21, "conduction_bottom_at": "near k = (0.2, 0.37, −0.22)", "distance_to_the_next_conduction_band_eV": 0.0, "hole_mass_mₑ": 19, "hole_masses_by_direction_mₑ": {"at 12° from the normal to the ab plane": 13, "at 12° from a": 24, "along b": 27}, "hole_density_of_states_mass_mₑ": 14, "effective_density_of_valence_states_at_300_K_per_cm3": 1.3e+21, "valence_top_at": "near k = (0.18, 0, 0.28)", "distance_to_the_next_valence_band_eV": 0.0}, "structure": {"cell": {"a": 9.877, "b": 5.746, "c": 11.306, "beta": 114.67}, "sites": [["C", "2a", 0.0332, 0, 0.1817], ["C", "2a", 0.0504, 0.7428, 0.214], ["C", "2a", 0.09, 0.0348, 0.6973], ["C", "2a", 0.1769, 0.06, 0.8442], ["C", "2a", 0.1788, 0.0848, 0.6184], ["C", "2a", 0.2017, 0.6518, 0.2339], ["C", "2a", 0.2553, 0.3215, 0.6504], ["C", "2a", 0.2908, 0.2507, 0.8776], ["C", "2a", 0.3287, 0.3648, 0.7939], ["C", "2a", 0.366, 0.337, 0.5867], ["C", "2a", 0.4318, 0.5659, 0.5997], ["H", "2a", 0.041, 0.8609, 0.6729], ["H", "2a", 0.048, 0.0316, 0.0927], ["H", "2a", 0.0768, 0.5602, 0.8317], ["H", "2a", 0.0732, 0.9261, 0.448], ["H", "2a", 0.1173, 0.098, 0.2611], ["H", "2a", 0.1694, 0.4548, 0.6048], ["H", "2a", 0.2102, 0.4656, 0.2539], ["H", "2a", 0.2205, 0.6826, 0.1468], ["H", "2a", 0.2304, 0.898, 0.892], ["H", "2a", 0.2653, 0.9496, 0.6437], ["H", "2a", 0.2871, 0.7431, 0.3157], ["H", "2a", 0.3076, 0.2973, 0.483], ["H", "2a", 0.4137, 0.499, 0.8289], ["H", "2a", 0.4544, 0.2072, 0.6284], ["O", "2a", 0.0263, 0.7028, 0.3305], ["O", "2a", 0.0615, 0.1077, 0.885], ["O", "2a", 0.0868, 0.0836, 0.4835], ["N", "2a", 0.4811, 0.7515, 0.6123], ["Br", "2a", 0.3811, 0.327, 0.0581]], "relaxed_in": "r²SCAN+rVV10", "starting_structure": "a measured one from the Crystallography Open Database"}, "ground_state": {"method": "r²SCAN+rVV10", "program": "dft", "energy_above_hull_meV_per_atom": 271, "magnetic_order": "none"}, "notes_on_the_results": {"notes": ["Electrons, whose edge lies at a point near k = (0.2, 0.37, −0.22): 5.36 mₑ along b, 71 at 3° from [101] and 110 at 6° from [10−1], with a harmonic mean of 14.3. Their density-of-states mass, with all bands and valleys, is 15.5 mₑ. At the edge's own wavevector, the next band lies 0.11 eV higher. Among the states within 0.1 eV of the edge, that vertical distance falls to zero.", "HSE06 puts the valence top at zone-boundary point k = (0.5, 0, 0), so the holes' masses may differ from these.", "The remaining notes are on the crystal's structure and ground state.", "Its volume ends 6% smaller than in the measured structure from which it began. The calculation leaves out thermal and zero-point expansion."], "on_the_method": {"known_error": "We have no test on crystals of molecules or on bands as narrow as its electrons' and holes', whose masses depend strongly on the functional, and whose real carriers often hop as small polarons."}}, "run_times": {"this_property": ["r²SCAN+rVV10 single point with band energies, 6 runs (60 atoms, 16 k-points): from 9 s (bands at 2 k-points) to 3.0 min (bands at 320 k-points) on 16 vCPUs, summing to 5.4 min.", "BoltzTraP2, band interpolation and Boltzmann transport (60 atoms, 7 bands, 333 irreducible k-points): 3 s on 4 vCPUs (Intel Xeon).", "Together these used 87 vCPU-minutes."]}}